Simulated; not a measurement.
{"formula": "Mg2MnPuO6", "space_group": "R3", "property": "orbital make-up of the electronic states", "method": {"name": "r²SCAN+U (U = 1.7 eV on Mn and 1 eV on Pu), with Löwdin's projections of the states", "program": "dft", "known_error": "We haven't tested it with a U on an f shell, and without a U another choice of orbitals often changes a share by 10 to 60% of itself, and typically moves a centre by 0.1 eV, or by 0.3 for an early metal's d and 0.7 for a metal's p."}, "notes": ["The DFT code projects the states on free atoms' orbitals, made orthogonal by Löwdin's method, and our own script averages over energy, so counts and shares are approximate.", "A shell's centre is the mean energy of the middle 80% of its filled states, over all its element's atoms, and its marks are the means around their 10% and 90% points. Its count includes its share of the bonds, so a formally empty shell has one too.", "What a shell has below the lowest energy that is counted, as in the 2s bands of N, O and F, is left out, so its count can be short.", "Energies are from the valence-band top, and states are counted down to −12 eV. A shell may have gaps between its marks, so its centre is a mean and needn't be a level. Weight in a distant band can pull a mark far out, and the centre too.", "The U lowers the filled states of the shell that it acts on and raises the empty ones, so these figures depend on its size.", "In reality the 5f states of Pu are much changed by spin–orbit coupling and by correlation, which are left out, so their figures are only a rough guide.", "The shares of the highest filled and the lowest empty state are means over any states that are degenerate with them. Those within 0.3 eV can differ, since a flatter band nearby can outweigh that state.", "The rest of the states lies in shells that aren't named, such as most elements' outer s, or in no orbital, as between the atoms. Most metals' empty p shells aren't projected on, so their neighbours' counts and shares take in part of that weight.", "The d shell of Pu is wide enough to take in part of the neighbours' states, so its weight in the filled states can be too high.", "The remaining notes are on the crystal's structure and ground state.", "In our tests on oxides, the gap in r²SCAN with a U missed measured ones by 0.5 eV on average, and was about as often too wide as too narrow.", "r²SCAN+U can choose the wrong magnetic order, or give one to a crystal that really has none."], "caution": "The crystal's structure or ground state is in some doubt; see the notes after the results.", "values": {"filled_shells": {"Mn 3d": {"electrons_per_atom": 4.8, "centre_eV": -4.34, "lower_mark_eV": -5.9, "upper_mark_eV": -1.9}, "Pu 6d": {"electrons_per_atom": 1.5, "centre_eV": -4.01, "lower_mark_eV": -5.5, "upper_mark_eV": -2.1}, "Pu 5f": {"electrons_per_atom": 4.8, "centre_eV": -1.32, "lower_mark_eV": -3.5, "upper_mark_eV": -0.2}, "O 2p": {"electrons_per_atom": 5.0, "centre_eV": -2.96, "lower_mark_eV": -5.1, "upper_mark_eV": -1.3}}, "shares_within_0.3_eV_of_the_valence_band_top_percent": {"Pu 5f": 62, "O 2p": 33, "Mn 3d": 2, "the rest": 3}, "shares_within_0.3_eV_of_the_conduction_band_bottom_percent": {"Mn 3d": 35, "Pu 5f": 29, "O 2p": 26, "Pu 6d": 4, "the rest": 6}, "shares_of_the_highest_filled_state_percent": {"Pu 5f": 59, "O 2p": 37, "Mn 3d": 1, "the rest": 3}, "shares_of_the_lowest_empty_state_percent": {"Mn 3d": 40, "O 2p": 24, "Pu 5f": 24, "Pu 6d": 6, "the rest": 6}, "other_spins_edge_below_the_valence_band_top_eV": 1.04, "other_spins_edge_above_the_conduction_band_bottom_eV": 1.37, "top_and_bottom_have_opposite_spins": false}, "structure": {"cell": {"a": 5.224, "c": 14.193}, "sites": [["Mg", "3a", 0, 0, 0], ["Mg", "3a", 0, 0, 0.5121], ["Mn", "3a", 0, 0, 0.2069], ["Pu", "3a", 0, 0, 0.7187], ["O", "9b", -0.0244, 0.6679, 0.6092], ["O", "9b", 0.0434, 0.3924, 0.7862]], "relaxed_in": "r²SCAN+U (U = 1.7 eV on Mn and 1 eV on Pu)", "starting_structure": "a calculated one from the Alexandria database"}, "ground_state": {"method": "r²SCAN+U", "program": "dft", "energy_above_hull_meV_per_atom": 167, "magnetic_order": "ferromagnetic"}, "notes_on_the_results": {"notes": ["The remaining notes are on the crystal's structure and ground state.", "The ground state's moments on plutonium are the spins alone, without the orbital moments that spin–orbit coupling brings. The real moments on plutonium, and their order, may be quite different, or they may vanish.", "The gap depends on the magnetic order: on the k-points of the final runs in r²SCAN+U, an order with opposed spins at +11.2 meV per Mn or Pu atom has a gap about 0.5 eV wider than the given order's.", "The electrons with a U may settle in several states, and this is the lowest that a search found in this cell."]}, "run_times": {"this_property": ["r²SCAN+U single point with density of states (10 atoms, 6×6×6 k-mesh, 13×13×13 k-mesh for the density of states, spin-polarised): 79 s on 16 vCPUs (Intel Xeon)."]}}